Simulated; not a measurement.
{"molecule": "SiH2(NEt2)2", "what": "How bis(diethylamino)silane (BDEAS) ionises, takes up an electron and breaks into ions, in the gas", "formula": "C8H22N2Si", "ligands": {"NEt2": "diethylamido"}, "about": "Each species is calculated as one molecule in vacuum, in its lowest form found. Molecules are chosen to fill series, and some have never been made.", "series": ["The ions of SiH2X2, in the gas", "The ions of SiHₙ(NEt2)2, in the gas", "The ions of SiH₄₋ₙ(NEt2)ₙ, in the gas", "The ions of SiH2(NEt2)ₙ, in the gas", "Ions by the loss of H from SiH2X2, in the gas", "Ions by the loss of H from SiH₄₋ₙ(NEt2)ₙ, in the gas", "Ions by the loss of H from SiH2(NEt2)ₙ, in the gas", "Ions by the loss of X from SiH2X2, in the gas", "Ions by the loss of NEt2 from SiHₙ(NEt2)2, in the gas"], "method": {"program": "PySCF 2.15.1, with density fitting. Our own code converges most of its orbitals, by direct minimisation, moves the atoms, and does some of its sums in a faster order.", "structures": "Relaxed in ωB97X-D3(BJ) and def2-TZVP (def2-SVP on C and H past 12 atoms), with core potentials beyond Kr, and with diffuse s and p functions for an anion. Differences of its forces gave the harmonic vibrations. Hirshfeld's charges and spins rest on spherical, spin-restricted Hartree–Fock atoms in their ground configurations, with fractional fillings.", "search": "A neutral's shapes, conformers and spins were searched with the learned potential OrbMol-v2, and then with DFT. Each ion was relaxed in its likely spins, first in def2-SVP, from the neutral's structure, from forms that the potential proposed and, with up to 8 atoms, from stretched and bent ones. It's the lowest form that any start reached, even if its bonds changed. Other isomers weren't searched for, and may lie lower.", "energies": "Differences of single points on those structures, with all electrons and scalar relativity (X2C), in x2c-TZVPPall with diffuse s, p and d functions (on H, x2c-TZVPall with a diffuse s). Each electronic state is the lowest found in ωB97X-D3(BJ), and the other methods start from it. Open shells are unrestricted, and so is a singlet where that was found to lower it. The main method is ωB97M-V, whose VV10 term is added after convergence, and B2GP-PLYP is a double hybrid. Each species has the spin that is lowest in ωB97M-V, unless all three other functionals put another lower. PBE0, and r²SCAN more so, tend to spread a hole or an extra electron too widely, which makes such ions too stable. An anion counts only if it holds its electron, in ωB97M-V and at its own structure, since the energy of one that doesn't depends on the basis.", "shared_terms": "Every method's value includes the same spin–orbit shift, from two-component X2C with Boettger's screening, in a split-valence basis, with 30% exact and 70% non-collinear Slater exchange, whose spin part is scaled where a transition metal's spin would otherwise change. In tests that scaling itself lowered a state by up to 0.14 eV (2% of an ionisation energy), and which states had it isn't recorded. The shift can also miss much of a degenerate level's lowering, which matters most in small radicals of heavy metals. Adiabatic values and thresholds are for 0 K, with the same unscaled zero-point energies. Vertical ones have none. An affinity is positive where the anion lies below the neutral.", "neutrals_whose_search_was_refined_in_PBE0-D3(BJ)_in_dft": ["SiH2(NEt2)2", "SiH(NEt2)2", "SiH2(NEt2)", "NEt2"]}, "checks_against_measurements": ["On 58 measured vertical ionisation energies of main-group molecules (all closed-shell, and mostly halides, hydrides and organics), ωB97M-V is off by a mean of 0.14 eV (1.3%), which passes the limit of 3% that was set beforehand, as do its trends. It had no case like this one, so this counts as unchecked.", "On 34 measured adiabatic ionisation energies of main-group molecules (mostly small hydrides, halides and alkyls, and none of Ga, In, Sn or Zn), ωB97M-V is off by a mean of 0.16 eV (1.6%), which passes the limit of 3% that was set beforehand, as do its trends. It had no case like this one, so this counts as unchecked.", "On 16 measured thresholds of dissociative ionisation (of halomethanes, three hydrides and three carbonyls), ωB97M-V is off by a mean of 0.25 eV (2.1%), which passes the limit of 3% that was set beforehand, as do its trends. It had no case like this one, so this counts as unchecked.", "Vertical affinities and the other thresholds have no check of their own."], "check_of_the_search": "120 of these molecules, of up to 25 atoms, were drawn at random and calculated again from other starts, with twice the search. Of 63 main-group ones, 59 kept their ionisation energies and adiabatic affinity within 0.05 eV (about 0.5% of an ionisation energy), and in 1 a value changed by over 0.2 eV or only one search found the ion. Of 57 with a transition metal, 54 kept their ionisation energies and adiabatic affinity within 0.05 eV (about 0.5% of an ionisation energy), and in none a value changed by over 0.2 eV or only one search found the ion.", "check_in_a_second_code": "Psi4 1.11 repeated ωB97M-V's single points for 56 small molecules drawn at random, from its own first guess and with no search for the electronic state. Of 99 adiabatic ionisation energies and affinities, 88 agree within 0.02 eV (about 0.2% of an ionisation energy, or 1% of an affinity), and 9 differ by over 0.1 eV. In 8 of those Psi4's total energies are the higher, as they would be if it stopped in a higher state. The median difference is 0.3 meV. ", "ionisation": {"vertical_ionisation_energy": {"eV": {"ωB97M-V": 7.92, "PBE0-D3(BJ)": 7.51, "r²SCAN-D4": 7.28, "B2GP-PLYP-D3(BJ)": 7.69}, "agreement": "They agree on its sign, and span 0.64 eV (8% of ωB97M-V's).", "of_which_eV": {"spin–orbit": 0.0}}, "adiabatic_ionisation_energy": {"eV": {"ωB97M-V": 7.51, "PBE0-D3(BJ)": 7.3, "r²SCAN-D4": 7.15, "B2GP-PLYP-D3(BJ)": 7.46}, "agreement": "They agree on its sign, and span 0.36 eV (5% of ωB97M-V's).", "of_which_eV": {"zero-point": 0.01, "spin–orbit": 0.0}}, "the_ion's_relaxation_from_the_neutral's_structure_in_ωB97M-V_eV": -0.43, "the_orbital_that_is_emptied_in_ωB97M-V": {"percent_on": {"N 2p": 71, "H 1s": 12, "C 2p": 11}, "rms_radius_Å": 2.2, "without_that_electron_it_is_a": "doublet"}}, "attachment": {"notes": ["At the neutral's structure, SiH2(NEt2)2⁻ isn't bound in these calculations, so no vertical affinity is given.", "No form of SiH2(NEt2)2⁻ was found that holds its electron and lies less than 1 eV above SiH2(NEt2)2, in ωB97X-D3(BJ) and without zero-point energy."]}, "breaking": {"a_threshold_is": "The least energy that an electron has to bring, for two parts at rest in their lowest forms. An ion can appear later than that, since no barrier or rate of breaking is calculated, and attachment happens only at the molecule's resonances, which aren't calculated either. A negative threshold means that the step gives out energy. To break a bond into neutrals or an ion pair, an electron usually has to excite the molecule first, which can take several eV more than the energy given. Only the breaks that are listed were calculated, and another, such as one within a ligand or the loss of H2 or HX, may need less.", "breaks": [{"parts": [{"species": "SiH(NEt2)2", "name": "bis(diethylamido)hydridosilicon", "spins": {"SiH(NEt2)2": "doublet", "SiH(NEt2)2⁺": "singlet", "SiH(NEt2)2⁻": "singlet"}, "in_ωB97M-V_eV": {"adiabatic ionisation energy": 5.1, "adiabatic electron affinity": 1.18}}, {"species": "H", "name": "hydrogen atom", "spins": {"H": "doublet", "H⁺": "singlet", "H⁻": "singlet"}, "in_ωB97M-V_eV": {"adiabatic ionisation energy": 13.45, "adiabatic electron affinity": 0.76}}], "thresholds": [{"bond dissociation energy at 0 K": "SiH2(NEt2)2 → SiH(NEt2)2 + H", "eV": {"ωB97M-V": 3.98, "PBE0-D3(BJ)": 3.72, "r²SCAN-D4": 3.71, "B2GP-PLYP-D3(BJ)": 3.85}, "agreement": "They agree on its sign, and span 0.27 eV (7% of ωB97M-V's).", "of_which_eV": {"zero-point": -0.26, "spin–orbit": 0.0}}, {"dissociative ionisation": "e⁻ + SiH2(NEt2)2 → SiH(NEt2)2⁺ + H + 2 e⁻", "eV": {"ωB97M-V": 9.08, "PBE0-D3(BJ)": 8.99, "r²SCAN-D4": 9.0, "B2GP-PLYP-D3(BJ)": 8.95}, "agreement": "They agree on its sign, and span 0.13 eV (1% of ωB97M-V's).", "of_which_eV": {"zero-point": -0.17, "spin–orbit": 0.0}, "dissociation_energy_of_SiH2(NEt2)2⁺_into_these_in_ωB97M-V_eV": 1.58}, {"dissociative ionisation": "e⁻ + SiH2(NEt2)2 → SiH(NEt2)2 + H⁺ + 2 e⁻", "eV": {"ωB97M-V": 17.43, "PBE0-D3(BJ)": 17.36, "r²SCAN-D4": 17.31, "B2GP-PLYP-D3(BJ)": 17.43}, "agreement": "They agree on its sign, and span 0.12 eV (1% of ωB97M-V's).", "of_which_eV": {"zero-point": -0.26, "spin–orbit": 0.0}, "dissociation_energy_of_SiH2(NEt2)2⁺_into_these_in_ωB97M-V_eV": 9.93}, {"dissociative attachment": "e⁻ + SiH2(NEt2)2 → SiH(NEt2)2⁻ + H", "eV": {"ωB97M-V": 2.8, "PBE0-D3(BJ)": 2.75, "r²SCAN-D4": 2.78, "B2GP-PLYP-D3(BJ)": 2.87}, "agreement": "They agree on its sign, and span 0.12 eV (4% of ωB97M-V's).", "of_which_eV": {"zero-point": -0.35, "spin–orbit": 0.0}}, {"dissociative attachment": "e⁻ + SiH2(NEt2)2 → SiH(NEt2)2 + H⁻", "eV": {"ωB97M-V": 3.22, "PBE0-D3(BJ)": 3.14, "r²SCAN-D4": 3.03, "B2GP-PLYP-D3(BJ)": 3.35}, "agreement": "They agree on its sign, and span 0.32 eV (10% of ωB97M-V's).", "of_which_eV": {"zero-point": -0.26, "spin–orbit": 0.0}}, {"ion pair": "e⁻ + SiH2(NEt2)2 → SiH(NEt2)2⁺ + H⁻ + e⁻", "eV": {"ωB97M-V": 8.32, "PBE0-D3(BJ)": 8.41, "r²SCAN-D4": 8.32, "B2GP-PLYP-D3(BJ)": 8.44}, "agreement": "They agree on its sign, and span 0.12 eV (1% of ωB97M-V's).", "of_which_eV": {"zero-point": -0.17, "spin–orbit": 0.0}}]}, {"parts": [{"species": "SiH2(NEt2)", "name": "(diethylamido)dihydridosilicon", "spins": {"SiH2(NEt2)": "doublet", "SiH2(NEt2)⁺": "singlet", "SiH2(NEt2)⁻": "singlet"}, "in_ωB97M-V_eV": {"adiabatic ionisation energy": 6.04, "adiabatic electron affinity": 1.18}}, {"species": "NEt2", "name": "diethylaminyl radical", "spins": {"NEt2": "doublet", "NEt2⁺": "singlet", "NEt2⁻": "singlet"}, "in_ωB97M-V_eV": {"adiabatic ionisation energy, to NEt2⁺ (rearranged)": 5.09, "adiabatic electron affinity": 0.66}, "notes": ["NEt2⁺ has 1 stretched or broken C–H bond (1.97 Å) and 1 new N–H contact at a bonding distance (1.02 Å).", "In the search's def2-SVP, the lowest form with the neutral's bonds is a triplet 3.6 eV higher, which may not be a minimum."]}], "thresholds": [{"bond dissociation energy at 0 K": "SiH2(NEt2)2 → SiH2(NEt2) + NEt2", "eV": {"ωB97M-V": 3.99, "PBE0-D3(BJ)": 3.72, "r²SCAN-D4": 3.55, "B2GP-PLYP-D3(BJ)": 3.94}, "agreement": "They agree on its sign, and span 0.44 eV (11% of ωB97M-V's).", "of_which_eV": {"zero-point": -0.2, "spin–orbit": 0.0}}, {"dissociative ionisation": "e⁻ + SiH2(NEt2)2 → SiH2(NEt2)⁺ + NEt2 + 2 e⁻", "eV": {"ωB97M-V": 10.03, "PBE0-D3(BJ)": 9.93, "r²SCAN-D4": 9.8, "B2GP-PLYP-D3(BJ)": 9.98}, "agreement": "They agree on its sign, and span 0.23 eV (2% of ωB97M-V's).", "of_which_eV": {"zero-point": -0.14, "spin–orbit": 0.0}, "dissociation_energy_of_SiH2(NEt2)2⁺_into_these_in_ωB97M-V_eV": 2.53}, {"dissociative ionisation": "e⁻ + SiH2(NEt2)2 → SiH2(NEt2) + NEt2⁺ (rearranged) + 2 e⁻", "eV": {"ωB97M-V": 9.09, "PBE0-D3(BJ)": 8.89, "r²SCAN-D4": 8.81, "B2GP-PLYP-D3(BJ)": 9.0}, "agreement": "They agree on its sign, and span 0.28 eV (3% of ωB97M-V's).", "of_which_eV": {"zero-point": -0.07, "spin–orbit": 0.0}, "dissociation_energy_of_SiH2(NEt2)2⁺_into_these_in_ωB97M-V_eV": 1.58}, {"dissociative attachment": "e⁻ + SiH2(NEt2)2 → SiH2(NEt2)⁻ + NEt2", "eV": {"ωB97M-V": 2.82, "PBE0-D3(BJ)": 2.72, "r²SCAN-D4": 2.59, "B2GP-PLYP-D3(BJ)": 2.96}, "agreement": "They agree on its sign, and span 0.37 eV (13% of ωB97M-V's).", "of_which_eV": {"zero-point": -0.28, "spin–orbit": 0.0}}, {"dissociative attachment": "e⁻ + SiH2(NEt2)2 → SiH2(NEt2) + NEt2⁻", "eV": {"ωB97M-V": 3.33, "PBE0-D3(BJ)": 3.14, "r²SCAN-D4": 2.95, "B2GP-PLYP-D3(BJ)": 3.27}, "agreement": "They agree on its sign, and span 0.38 eV (11% of ωB97M-V's).", "of_which_eV": {"zero-point": -0.28, "spin–orbit": 0.0}}, {"ion pair": "e⁻ + SiH2(NEt2)2 → SiH2(NEt2)⁻ + NEt2⁺ (rearranged) + e⁻", "eV": {"ωB97M-V": 7.91, "PBE0-D3(BJ)": 7.89, "r²SCAN-D4": 7.85, "B2GP-PLYP-D3(BJ)": 8.03}, "agreement": "They agree on its sign, and span 0.18 eV (2% of ωB97M-V's).", "of_which_eV": {"zero-point": -0.15, "spin–orbit": 0.0}}]}], "notes": ["In ωB97M-V the lowest dissociative ionisation here is e⁻ + SiH2(NEt2)2 → SiH(NEt2)2⁺ + H + 2 e⁻, at 9.08 eV. Another is lower in PBE0-D3(BJ) and r²SCAN-D4.", "In ωB97M-V the lowest dissociative attachment here is e⁻ + SiH2(NEt2)2 → SiH(NEt2)2⁻ + H, at 2.80 eV. Another is lower in PBE0-D3(BJ) and r²SCAN-D4."]}, "structures": [{"species": "SiH2(NEt2)2", "spin": "singlet", "in_ωB97X-D3(BJ)": {"parts": [{"part": "Si", "count": 1, "Hirshfeld_charge_e": 0.37}, {"part": "H", "count": 2, "distances_Å": {"Si–H": 1.491}, "Hirshfeld_charge_e": -0.09}, {"part": "NEt2", "count": 2, "distances_Å": {"Si–N": 1.712}, "Hirshfeld_charge_e": -0.09}], "angles_degrees": {"H–Si–H": [111], "H–Si–N": [104, 113], "N–Si–N": [113]}, "zero_point_energy_eV": 8.131, "atoms_Å": "Si 0.000 0.000 0.000; H 0.514 0.170 -1.389; H 0.457 1.122 0.871; C -3.015 -2.042 0.174; C -2.505 -0.873 -0.669; N -1.708 0.086 0.086; C -2.443 1.082 0.849; C -2.965 2.244 0.003; H -2.170 -2.618 0.579; H -3.622 -1.686 1.021; H -3.642 -2.721 -0.428; H -1.889 -1.267 -1.497; H -3.354 -0.357 -1.153; H -3.285 0.598 1.377; H -1.780 1.478 1.636; H -3.625 1.889 -0.804; H -2.127 2.788 -0.461; H -3.541 2.955 0.619; C 0.626 -3.594 -0.895; C 1.415 -2.397 -0.362; N 0.628 -1.517 0.490; C 0.396 -1.967 1.856; C 1.590 -1.743 2.786; H -0.220 -3.255 -1.513; H 0.218 -4.207 -0.075; H 1.266 -4.245 -1.512; H 2.307 -2.752 0.185; H 1.797 -1.808 -1.211; H -0.483 -1.429 2.251; H 0.113 -3.035 1.860; H 2.483 -2.279 2.428; H 1.839 -0.671 2.839; H 1.370 -2.100 3.805"}}, {"species": "SiH2(NEt2)2⁺", "spin": "doublet", "⟨S²⟩_in_ωB97M-V": 0.75, "starts_relaxed": {"by the learned potential": 40, "by DFT": 3}, "in_ωB97X-D3(BJ)": {"parts": [{"part": "Si", "count": 1, "Hirshfeld_charge_e": 0.45, "Hirshfeld_spin": 0.03}, {"part": "H", "count": 2, "distances_Å": {"Si–H": 1.474}, "Hirshfeld_charge_e": -0.05, "Hirshfeld_spin": 0.0}, {"part": "NEt2", "count": 1, "distances_Å": {"Si–N": 1.674}, "Hirshfeld_charge_e": 0.08, "Hirshfeld_spin": 0.04}, {"part": "NEt2", "count": 1, "distances_Å": {"Si–N": 1.856}, "Hirshfeld_charge_e": 0.56, "Hirshfeld_spin": 0.91}], "angles_degrees": {"H–Si–H": [116], "H–Si–N": [101, 113, 114], "N–Si–N": [110]}, "zero_point_energy_eV": 8.143, "atoms_Å": "Si 0.000 0.000 0.000; H 0.109 -0.836 -1.209; H 0.918 1.152 0.086; C -3.275 -1.187 1.372; C -2.675 -0.537 0.131; N -1.571 0.390 0.424; C -1.888 1.584 1.225; C -2.962 2.466 0.599; H -2.506 -1.720 1.954; H -3.749 -0.445 2.033; H -4.050 -1.913 1.085; H -2.291 -1.312 -0.553; H -3.454 -0.001 -0.435; H -2.194 1.284 2.243; H -0.958 2.165 1.338; H -3.942 1.968 0.574; H -2.688 2.750 -0.428; H -3.078 3.385 1.192; C 0.009 -3.446 0.916; C 1.197 -2.467 0.938; N 0.735 -1.137 1.269; C 0.775 -0.724 2.658; C 2.165 -0.161 3.001; H -0.733 -3.155 0.158; H -0.482 -3.496 1.898; H 0.386 -4.447 0.663; H 1.943 -2.785 1.683; H 1.668 -2.431 -0.057; H 0.001 0.042 2.814; H 0.546 -1.595 3.293; H 2.951 -0.915 2.856; H 2.398 0.720 2.385; H 2.167 0.142 4.058"}}], "run_times": ["ωB97X-D3(BJ) relaxations of a neutral species, with its vibrations, and its single points in four functionals and with spin–orbit coupling, and its ions at that structure, its Hartree–Fock orbitals and its dipole in small fields, in PySCF, 2 runs (32 to 33 atoms): 2,072 to 2,154 s each on 16 vCPUs (AMD EPYC, Intel Xeon).", "search over the ions' shapes, conformers and spins, with the learned potential OrbMol-v2, 4 runs (15 to 33 atoms): 119 to 319 s each on 4 vCPUs (AMD EPYC, Intel Xeon).", "ωB97X-D3(BJ) relaxations of a cation, with its vibrations, and its single points in four functionals and with spin–orbit coupling, in PySCF, 2 runs (32 to 33 atoms): 1,385 to 2,726 s each on 16 vCPUs (AMD EPYC).", "ωB97X-D3(BJ) relaxations of an anion, in PySCF (33 atoms): 792 s on 16 vCPUs (AMD EPYC).", "ωB97X-D3(BJ) relaxations of an anion, with its vibrations, and its single points in four functionals and with spin–orbit coupling, in PySCF (32 atoms): 1,861 s on 16 vCPUs (AMD EPYC).", "ωB97X-D3(BJ) relaxations of a neutral species, with its vibrations, and its single points in four functionals and with spin–orbit coupling, and its ions at that structure, its Hartree–Fock orbitals and its dipole in small fields, in PySCF, 2 runs (1 to 15 atoms): 6 to 705 s each on 4 vCPUs (AMD EPYC).", "ωB97X-D3(BJ) relaxations of a cation, with its vibrations, and its single points in four functionals and with spin–orbit coupling, in PySCF, 2 runs (1 to 15 atoms): 4 to 371 s each on 4 vCPUs (AMD EPYC).", "ωB97X-D3(BJ) relaxations of an anion, with its vibrations, and its single points in four functionals and with spin–orbit coupling, in PySCF, 2 runs (1 to 15 atoms): 4 to 432 s each on 4 vCPUs (AMD EPYC).", "ωB97X-D3(BJ) relaxations of a neutral species, with its vibrations, and its single points in four functionals and with spin–orbit coupling, and its ions at that structure, its Hartree–Fock orbitals and its dipole in small fields, in PySCF (18 atoms): 867 s on 8 vCPUs (AMD EPYC).", "ωB97X-D3(BJ) relaxations of a cation, with its vibrations, and its single points in four functionals and with spin–orbit coupling, in PySCF (18 atoms): 433 s on 8 vCPUs (AMD EPYC).", "ωB97X-D3(BJ) relaxations of an anion, with its vibrations, and its single points in four functionals and with spin–orbit coupling, in PySCF (18 atoms): 762 s on 8 vCPUs (AMD EPYC)."]}